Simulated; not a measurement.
{"formula": "Ni2VO3(PO4)", "space_group": "Cm", "property": "lattice thermal conductivity", "of": {"temperature_K": 300}, "method": {"name": "the phonons' Boltzmann equation with three-phonon, four-phonon and isotope scattering but none by spins, and wave-like tunnelling between branches, on forces from r²SCAN+U", "program": "The DFT code, phono3py 4.13 and FourPhonon 1.3, with our own scripts for the force constants", "known_error": "In our test of r²SCAN near 300 K on 44 crystals that are bonded in three dimensions, it lay typically 13% above single crystals' measured values and 50% above polycrystals', and one in ten was off by a factor of 2. None of those was a metal or a magnet, or held hydrogen."}, "notes": ["The crystal is taken as perfectly ordered, and any mixing of its elements on one kind of site, as in a solid solution, would usually lower the conductivity, and greatly if their masses differ widely.", "The conductivity is a mean over directions, for the perfect lattice as it is at 0 K, whether or not that survives to this temperature.", "The force constants were fitted to the forces in 70 randomly displaced supercells, with Born charges found by perturbation theory with PBEsol+U, on the crystal as relaxed in that, with a U of 6.2 eV on Ni and 2.4 eV on V.", "The forces are those of the antiferromagnetic state that was calculated, at 0 K. Heat that the spins carry is left out, and so is their scattering of phonons. That scattering would lower the lattice's part, above all where the spins are disordered. In our test at 300 K, MnF₂, MnO and MnTe, and NiO and Fe₂O₃ with a U, came out at 0.7 to 1.4 times their measured conductivities, but Cr₂O₃ at 3.4 times.", "The strongest bonds set the cubic forces' share, which says little of a loosely held atom.", "The carriers' medians are weighted by the heat that each mode carries, and that of the free path needn't be the product of the other two. These medians follow whichever modes still carry the heat, so more scattering can raise them.", "Branches are counted from the lowest at each wavevector.", "The phonons' mesh has 770 wavevectors, and a listed mode's share of the heat is that of all its equivalent wavevectors together. The modes nearest Γ also stand for the longer waves that the mesh misses, so their shares, and those of the lowest frequencies, depend on the mesh.", "Tunnelling between branches is in the conductivity, and is left out of the shares of the heat and of the medians.", "An element's sites are numbered in the order in which the structure lists them.", "The heat capacity and the diffusivity too are the vibrations' alone.", "Wavevectors q are in the reciprocal axes of the conventional cell. After ≡ comes the shortest equivalent one.", "The remaining notes are on the crystal's structure and ground state.", "In our tests on oxides of divalent Mn or Ni, the gap in r²SCAN with a U was mostly too narrow, by up to 1.8 eV.", "r²SCAN+U can choose the wrong magnetic order, or give one to a crystal that really has none."], "structure": {"cell": {"a": 6.29, "b": 8.38, "c": 4.728, "beta": 102.01}, "sites": [["Ni", "4b", 0, 0.1858, 0], ["V", "2a", 0.2584, 0, 0.5961], ["P", "2a", 0.7313, 0, 0.4045], ["O", "2a", 0.1291, 0, 0.2392], ["O", "2a", 0.5309, 0, 0.5425], ["O", "2a", 0.9213, 0, 0.6756], ["O", "4b", 0.2335, 0.3485, 0.2237], ["O", "4b", 0.2624, 0.1729, 0.7867]], "relaxed_in": "r²SCAN+U (U = 2.4 eV on Ni and 1 eV on V)", "starting_structure": "a calculated one from the Open Quantum Materials Database"}, "values": {"conductivity_W_per_m_K": 3.5, "conductivity_by_axis_W_per_m_K": {"a": 3.3, "b": 3.5, "c": 3.8}, "isotopically_pure_conductivity_W_per_m_K": 3.6, "conductivity_in_100_nm_grains_W_per_m_K": 2.7, "conductivity_by_axis_within_one_100_nm_grain_W_per_m_K": {"a": 2.8, "b": 2.6, "c": 2.9}, "frequency_below_which_heat_is_carried_in_100_nm_grains_cm-1": {"50%": 80, "90%": 224}, "percent_of_heat_by_the_lowest_three_branches_in_100_nm_grains": 79, "lattice_thermal_diffusivity_mm2_per_s": 1.4, "isochoric_heat_capacity_MJ_per_m3_K": 2.61, "heat_carriers": {"median_free_path_nm": 24, "median_speed_km_per_s": 3.5, "median_lifetime_ps": 5.0, "percent_of_heat_capacity_that_carries_half_the_heat": 0.67}, "frequency_below_which_heat_is_carried_cm-1": {"50%": 74, "90%": 185}, "percent_of_heat_by_frequency_cm-1": {"0 to 50": 26, "50 to 100": 47, "100 to 150": 13, "150 to 200": 5, "200 to 250": 2, "250 to 300": 1, "over 300": 5}, "percent_of_heat_by_branch": {"1": 32, "2": 27, "3": 25, "4": 2, "5": 1, "6": 1, "7 to 33": 12}, "modes_that_carry_the_most_heat": [{"branch": 3, "at": "q = (0, 0, 1/11)", "equivalent_wavevectors": 2, "frequency_cm-1": 46, "speed_km_per_s": 6.9, "lifetime_ps": 26, "percent_of_heat": 5.2}, {"branch": 1, "at": "q = (0, 1/5, 1/11)", "equivalent_wavevectors": 4, "frequency_cm-1": 31, "speed_km_per_s": 3.2, "lifetime_ps": 47, "percent_of_heat": 4.2}, {"branch": 3, "at": "q = (0, 1/5, 0)", "equivalent_wavevectors": 2, "frequency_cm-1": 52, "speed_km_per_s": 6.3, "lifetime_ps": 15, "percent_of_heat": 3.4}, {"branch": 3, "at": "q = (0, 1/5, 1/11)", "equivalent_wavevectors": 4, "frequency_cm-1": 76, "speed_km_per_s": 6.7, "lifetime_ps": 6.3, "percent_of_heat": 2.5}, {"branch": 3, "at": "q = (1/7, 0, 0)", "equivalent_wavevectors": 2, "frequency_cm-1": 59, "speed_km_per_s": 7.3, "lifetime_ps": 8.1, "percent_of_heat": 2.3}, {"branch": 1, "at": "q = (1/7, 1/5, 0)", "equivalent_wavevectors": 4, "frequency_cm-1": 40, "speed_km_per_s": 3.9, "lifetime_ps": 17, "percent_of_heat": 2.2}, {"branch": 2, "at": "q = (0, 0, 1/11)", "equivalent_wavevectors": 2, "frequency_cm-1": 29, "speed_km_per_s": 4.4, "lifetime_ps": 23, "percent_of_heat": 1.9}, {"branch": 1, "at": "q = (0, 1/5, 2/11)", "equivalent_wavevectors": 4, "frequency_cm-1": 51, "speed_km_per_s": 4.0, "lifetime_ps": 16, "percent_of_heat": 1.7}], "heat_capacity_weighted_anharmonic_linewidth_percent_of_frequency": 3.2, "cubic_forces_at_classical_thermal_displacements_percent_of_harmonic": 14, "four_phonon_percent_of_heat_carrying_phonons_scattering": 10, "tunnelling_percent_of_conductivity": 10}, "ground_state": {"method": "r²SCAN+U", "program": "dft", "energy_above_hull_meV_per_atom": 20, "magnetic_order": "antiferromagnetic"}, "notes_on_the_results": {"notes": ["The conductivity would be 11% higher without four-phonon scattering, and unchanged in the relaxation-time approximation.", "Our own correction for the longest sound waves, which phono3py's mesh samples poorly, gives 14% of the conductivity.", "The grains' walls are taken to scatter every phonon. The conductivity in grains includes 0.37 W/(m K) of tunnelling, which was calculated again with the walls' scattering added to the modes' widths. The values by axis within one grain include tunnelling.", "Tunnelling isn't calculated again for the mean values without four-phonon scattering and with one isotope of each element, but is held at 0.36 W/(m K).", "By the fitted force constants, the lowest optical mode at Γ is 129 cm⁻¹, with 79% of its kinetic energy on O (51% on O2 and 14% on O4) and 17% on Ni; and the lowest mode of the waves that double the cell, at q = (1, 0, 1/2) ≡ (0, 1, 1/2), is 73 cm⁻¹, with 59% of its kinetic energy on O (30% on O2 and 14% on O5) and 29% on Ni. A mode can be low because its atoms are heavy, so these shares needn't show which atom is held most loosely.", "A separate calculation of its harmonic spectrum, by frozen waves, found no imaginary mode at its own wavevectors."]}, "run_times": {"this_property": ["Drawing of randomly displaced supercells: 3 s on 4 vCPUs (AMD EPYC).", "r²SCAN+U single point, 74 runs (spin-polarised): from 13 s (66 atoms, 4 k-points) to 69 s (110 atoms, 2×2×2 k-mesh) on 16 vCPUs (AMD EPYC), summing to 42 min.", "PBEsol+U single point (22 atoms, 40 k-points, spin-polarised): 21 s on 4 vCPUs (AMD EPYC).", "PBEsol+U single point (22 atoms, 144 k-points, spin-polarised): 18 s on 16 vCPUs (AMD EPYC).", "PBEsol+U relaxation (22 atoms, 40 k-points, spin-polarised, 6 steps): 17 s on 16 vCPUs (AMD EPYC).", "PBEsol+U single point with band energies, 3 runs (22 atoms, 144 k-points, spin-polarised): from 20 s (bands at 20 k-points) to 39 s (bands at 110 k-points) on 16 vCPUs (AMD EPYC), summing to 86 s.", "PBEsol+U DFPT permittivity and Born charges with their ground state (22 atoms, 60 k-points, further k-points of its own for the field's response, spin-polarised): 45 s on 16 vCPUs (AMD EPYC).", "phono3py and FourPhonon, phonon Boltzmann transport with three-phonon scattering and randomly sampled four-phonon processes, after a fit of force constants to given forces (11 atoms, 770 three-phonon q-points): 6.2 min on 16 vCPUs (AMD EPYC).", "Together these used 13 vCPU-hours."]}}